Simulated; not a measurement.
{"material": "amorphous Zn₆₉Ga₂₂In₉ oxide", "nominal_atomic_percent": {"Ga": 10.21, "In": 4.18, "O": 53.6, "Zn": 32.02}, "how_its_cells_were_made": "The learned potential PET-MAD-S 1.6 cooled 6 melts of about 98 atoms (starting temperature 2700 to 3100 K) at 58 to 68 K/ps, with its pressure corrected to DFT's, to 45% of their starting temperature, and then to 300 K in a few ps. VASP, in r²SCAN+rVV10 without spin, then relaxed each glass's atoms and volume at 0 K. Springs kept the hot anions from pairing. So fast a quench leaves more disorder than a real glass has, and the composition may really crystallise or unmix.", "cell": "Number 5 of 6. One cell's values scatter about the glass's.", "atoms_in_the_cell": {"Ga": 10, "In": 4, "O": 52, "Zn": 31}, "structure": {"method": "A learned potential's quench, last relaxed in r²SCAN+rVV10 by our DFT code.", "cubic_cell_side_angstrom": 10.623, "positions_angstrom": {"Ga": [[4.12, 2.36, 0.21], [5.37, 6.94, 4.28], [5.55, 7.9, 8.94], [3.32, 3.38, 7.97], [3.36, 1.91, 3.07], [8.6, 6.97, 9.76], [3.01, 7.28, 2.28], [8.02, 8.82, 4.54], [7.61, 6.86, 6.78], [9.52, 0.47, 2.9]], "In": [[6.43, 3.81, 6.21], [7.93, 9.9, 8.64], [2.54, 9.03, 8.3], [6.39, 4.64, 9.67]], "O": [[9.44, 9.4, 3.58], [6.12, 9.13, 1.91], [1.87, 2.24, 7.09], [4.83, 4.07, 0.45], [5.99, 7.73, 7.09], [3.74, 10.43, 6.96], [2.39, 4.45, 9.21], [7.86, 1.19, 2.38], [4.42, 8.45, 4.73], [4.68, 0.7, 3.01], [3.03, 7.35, 6.95], [1.33, 9.45, 6.44], [5.24, 3.87, 7.92], [3.51, 1.92, 9.13], [1.43, 10.31, 9.66], [0.15, 2.54, 9.67], [4.25, 3.48, 3.42], [0.23, 0.57, 1.64], [8.65, 0.51, 10.15], [7.83, 3.33, 10.46], [7.4, 4.4, 2.75], [5.18, 5.47, 5.36], [1.8, 7.54, 3.65], [4.44, 9.29, 9.37], [7.87, 5.89, 8.36], [7.13, 7.33, 3.85], [0.27, 8.59, 1.08], [4.91, 6.22, 9.24], [9.8, 6.25, 2.83], [9.58, 8.42, 8.97], [7.1, 8.34, 9.78], [6.9, 2.28, 4.99], [5.47, 1.08, 0.08], [6.43, 0.22, 7.59], [2.69, 1.99, 1.31], [9.26, 0.23, 7.29], [2.08, 7.25, 9.4], [2.99, 4.63, 6.61], [1.42, 4.31, 4.34], [9.98, 5.74, 10.34], [8.77, 8.08, 6.09], [6.87, 10.13, 4.99], [2.13, 5.98, 1.31], [4.7, 6.44, 2.61], [7.46, 6.11, 0.49], [0.24, 5.01, 7.44], [9.61, 1.75, 4.28], [10.42, 3.6, 2.04], [8.1, 2.94, 7.46], [3.31, 9.0, 1.6], [2.04, 1.38, 4.2], [7.94, 5.3, 5.77]], "Zn": [[5.47, 4.47, 2.3], [1.45, 1.39, 8.79], [9.07, 4.55, 7.3], [8.21, 2.87, 3.53], [4.45, 6.03, 7.16], [3.39, 4.51, 4.72], [10.16, 9.2, 6.95], [4.6, 9.45, 3.12], [7.3, 1.53, 0.58], [4.82, 0.59, 8.52], [3.34, 5.67, 10.36], [1.8, 6.11, 7.84], [5.39, 9.63, 6.22], [5.0, 9.84, 0.55], [0.59, 2.63, 3.77], [6.71, 7.44, 1.55], [8.34, 5.73, 3.89], [2.43, 8.19, 5.33], [1.15, 3.83, 6.2], [0.43, 4.42, 9.42], [7.92, 1.15, 6.28], [8.84, 4.65, 1.17], [0.8, 5.21, 2.68], [8.91, 2.2, 9.09], [0.69, 2.32, 0.91], [10.18, 9.89, 10.39], [2.26, 0.61, 5.96], [0.77, 7.04, 0.13], [6.41, 0.87, 3.67], [10.61, 8.0, 2.91], [1.74, 10.01, 1.12]]}}, "density": {"method": "The volume that VASP's r²SCAN+rVV10 gave after the learned potential's quench.", "known_error": "It was 4% from the measured density (root mean square) in 45 oxide glasses and dense films.", "g_per_cm3": 5.56}, "thermal_conductivity": {"method": "Calculated by the harmonic theory of Allen and Feldman, in r²SCAN+rVV10 without spin, by our plane-wave PAW DFT code. That relaxed the cell's atoms again at its volume, to 0.003 eV/Å, and found its force constants by perturbation theory, at 500 eV and Γ. They were interpolated to 4×4×4 wavevectors, with the long-ranged forces of the Born charges. A mode's diffusivity sums its couplings to the others by the heat flux, and we gave that sum's delta function a Gaussian's standard deviation of 0.97 meV, which is four spacings of the lower half of the modes. The modes have Bose–Einstein statistics, and the structure is frozen at every temperature. Anharmonicity, the long free paths of sound waves, any electrons' heat and a film's interfaces are left out.", "known_error": "It usually reads low, and it failed its check on films. For about 55 bulk oxide glasses at room temperature, it gave a median 0.8 of the measured value, and 0.65 to 1.1 for eight in ten. About a quarter of those were measured as diffusivities, which we multiplied by our own heat capacities. For 19 oxide and nitride films the median was 0.8 too, but that range was 0.5 to 1.6, and it predicted the changes between one laboratory's films no better than assuming none. In–Zn and In–Ga–Zn oxides read 0.45 to 0.75, and no oxide of Hf or Zr could be checked. Other temperatures are nearly unchecked, and the cold values can be much lower still, as Si₃N₄'s was at 100 K.", "at_300_k_w_per_m_k": 0.772, "along_x_y_and_z_at_300_k_w_per_m_k": [0.776, 0.786, 0.755], "by_temperature_w_per_m_k": {"100 K": 0.468, "150 K": 0.596, "200 K": 0.678, "250 K": 0.734, "300 K": 0.772, "400 K": 0.819, "500 K": 0.844, "600 K": 0.858}}, "dielectric_response": {"method": "Perturbation theory in r²SCAN+rVV10 by our DFT code, on a shifted 2×2×2 mesh, with the ions' part from the harmonic modes at Γ. One soft mode can dominate that part in a cell.", "known_error": "These weren't themselves checked against measurements. In 356 oxide cells both constants were a median 2% above those of a method in VASP, whose static constant erred by about 25% against measured oxides. That one was 1.6 to 1.8 times too high for five of nine films with much La or Zr, and only 0.4 to 0.6 of the four highest measured constants, those of Nb₂O₅, SrTa₂O₆, LaLuO₃ and a bismuth borate.", "electronic_dielectric_constant": 4.06, "static_dielectric_constant": 13.3, "mean_born_charges_e": {"Ga": 2.79, "In": 3.09, "O": -2.03, "Zn": 2.1}}, "run_times": ["r²SCAN+rVV10 relaxation, perturbation theory with a field and Allen–Feldman sums in our DFT code (97 atoms): 809 s on 16 vCPUs (AMD EPYC)."]}